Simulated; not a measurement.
{"formula": "GdNb2O6", "space_group": "P-1", "property": "orbital make-up of the electronic states", "method": {"name": "r²SCAN, with Löwdin's projections of the states", "program": "our DFT code", "known_error": "In our tests on 61 crystals, our DFT code and VASP agreed within 0.05 eV on a centre and 1 point on a share nine times in ten, but another choice of orbitals often changes a share by 10 to 60% of itself, and typically moves a centre by 0.1 eV, or by 0.3 for an early metal's d and 0.7 for a metal's p."}, "notes": ["Our DFT code projects the states on free atoms' orbitals, made orthogonal by Löwdin's method, and our own script averages over energy, so counts and shares are approximate.", "A shell's centre is the mean energy of the middle 80% of its filled states, over all its element's atoms, and its marks are the means around their 10% and 90% points. Its count includes its share of the bonds, so a formally empty shell has one too.", "What a shell has below the lowest energy that is counted, as in the 2s bands of N, O and F, is left out, so its count can be short.", "r²SCAN puts Gd's filled 4f states about 3 eV too high, and its empty ones too low.", "Energies are from the valence-band top, and states are counted down to −12 eV. A shell may have gaps between its marks, so its centre is a mean and needn't be a level. Weight in a distant band can pull a mark far out, and the centre too.", "The shares of the highest filled and the lowest empty state are means over any states that are degenerate with them. Those within 0.3 eV can differ, since a flatter band nearby can outweigh that state.", "The rest of the states lies in shells that aren't named, such as most elements' outer s, or in no orbital, as between the atoms. Most metals' empty p shells aren't projected on, so their neighbours' counts and shares take in part of that weight.", "The d shell of Gd is wide enough to take in part of the neighbours' states, so its weight in the filled states can be too high.", "These states are calculated without spin–orbit coupling, which would split Gd 4f.", "The remaining notes are on the crystal's structure and ground state.", "r²SCAN can choose the wrong magnetic order, or give one to a crystal that really has none."], "caution": "The crystal's structure or ground state is in some doubt; see the notes after the results.", "values": {"filled_shells": {"Gd 5d": {"electrons_per_atom": 1.1, "centre_eV": -6.19, "lower_mark_eV": -7.8, "upper_mark_eV": -4.5}, "Gd 4f": {"electrons_per_atom": 7.1, "centre_eV": -5.83, "lower_mark_eV": -6.3, "upper_mark_eV": -5.2}, "Nb 4d": {"electrons_per_atom": 2.7, "centre_eV": -6.49, "lower_mark_eV": -8.4, "upper_mark_eV": -1.1}, "O 2p": {"electrons_per_atom": 4.9, "centre_eV": -5.9, "lower_mark_eV": -8.0, "upper_mark_eV": -4.4}}, "shares_within_0.3_eV_of_the_valence_band_top_percent": {"Nb 4d": 78, "O 2p": 16, "Gd 5d": 2, "the rest": 3}, "shares_within_0.3_eV_of_the_conduction_band_bottom_percent": {"Nb 4d": 74, "O 2p": 15, "Gd 5d": 4, "Gd 4f": 2, "the rest": 5}, "shares_of_the_highest_filled_state_percent": {"Nb 4d": 75, "O 2p": 18, "Gd 5d": 2, "the rest": 4}, "shares_of_the_lowest_empty_state_percent": {"Nb 4d": 74, "O 2p": 15, "Gd 5d": 5, "the rest": 5}, "other_spins_edge_below_the_valence_band_top_eV": 4.1, "other_spins_edge_above_the_conduction_band_bottom_eV": 0.12, "top_and_bottom_have_opposite_spins": false}, "structure": {"cell": {"a": 5.432, "b": 6.836, "c": 7.71, "alpha": 73.98, "beta": 69.74, "gamma": 69.92}, "sites": [["Gd", "2i", 0.0159, 0.0195, 0.2308], ["Nb", "2i", 0.2538, 0.3673, 0.3477], ["Nb", "2i", 0.2772, 0.3827, 0.8366], ["O", "2i", 0.1387, 0.3869, 0.1217], ["O", "2i", 0.1654, 0.4341, 0.598], ["O", "2i", 0.1891, 0.1127, 0.9099], ["O", "2i", 0.1973, 0.1017, 0.4413], ["O", "2i", 0.3415, 0.6903, 0.2312], ["O", "2i", 0.3658, 0.6944, 0.7435]], "relaxed_in": "r²SCAN", "starting_structure": "a calculated one from the Alexandria database"}, "ground_state": {"method": "r²SCAN", "program": "our DFT code", "energy_above_hull_meV_per_atom": 87, "magnetic_order": "ferromagnetic", "kind_of_order_is_decided_in_this_method": false}, "notes_on_the_results": {"notes": ["The remaining notes are on the crystal's structure and ground state.", "The crystal's relaxation began in space group C2/m with 9 atoms in the primitive cell, and didn't keep that symmetry.", "The magnetic order is undecided, since an order that lay near or below parallel spins in rougher runs has no final run on this structure.", "Without a U, the gap in r²SCAN of a compound with moments on an open d shell can be several times too narrow."]}, "run_times": {"this_property": ["Our DFT code, r²SCAN single point with density of states (36 atoms, 72 k-points, 420-point k-mesh for the density of states, spin-polarised): 12 min on 16 vCPUs (Intel Xeon)."]}}